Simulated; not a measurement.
{"formula": "LaNb3O9", "space_group": "C2", "property": "electronic permittivity and Born charges", "method": {"name": "HSE06 perturbation theory, with the ions held, on the structure from r²SCAN", "program": "dft", "known_error": "In our tests of HSE06 on 19 crystals without moments, the electronic permittivity was typically 2% from the measured one, and at worst 35% too low."}, "notes": ["The indices and the reflectance, at normal incidence, hold well below the gap and above the vibrations, and the polarisability is by Clausius and Mossotti's relation. A single permittivity is a mean over directions, and the single index and the reflectance follow from the mean electronic permittivity. The principal indices are listed lowest first, and the birefringence is their spread.", "Tensors have x along a and y in the plane of a and b, and a Born tensor is that of the atom at its site's listed position, with a row for each direction of the field. An element's sites are numbered in the structure's order.", "The structure's stability wasn't tested in HSE06.", "The remaining notes are on the crystal's structure and ground state.", "The gap in r²SCAN is typically 20 to 30% too narrow, by our tests."], "caution": "Some of these results are doubtful; see the notes after them.", "structure": {"cell": {"a": 16.776, "b": 5.578, "c": 9.688, "beta": 125.5}, "sites": [["La", "4c", 0.1691, 0, 0.3373], ["Nb", "4c", 0.0755, 0.501, 0.4109], ["Nb", "4c", 0.0844, 1.0042, 0.9174], ["Nb", "4c", 0.2479, 1.0007, 0.762], ["O", "2a", 0, 0.9838, 0], ["O", "2b", 0, 0.4761, 0.5], ["O", "4c", 0.0092, 0.2203, 0.2527], ["O", "4c", 0.009, 0.7403, 0.249], ["O", "4c", 0.164, 0.7403, 0.0972], ["O", "4c", 0.1659, 0.2214, 0.0984], ["O", "4c", 0.1662, 0.978, 0.8364], ["O", "4c", 0.1734, 0.2219, 0.5761], ["O", "4c", 0.1736, 0.7238, 0.5767], ["O", "4c", 0.1751, 0.4663, 0.3512]], "relaxed_in": "r²SCAN", "starting_structure": "a calculated one from the Alexandria database"}, "values": {"electronic_permittivity": 4.83, "refractive_index": 2.2, "principal_refractive_indices": [2.171, 2.197, 2.225], "birefringence": 0.054, "reflectance_below_the_gap": 0.14, "electronic_polarisability_Å3_per_formula_unit": 24.7, "electronic_permittivity_tensor": [[4.94, 0, -0.04], [0, 4.71, 0], [-0.04, 0, 4.84]], "born_charges_e": [{"site": "La", "mean": 4.07, "tensor": [[3.9, -0.03, 0.12], [-0.01, 4.2, -0.02], [0.04, 0.04, 4.11]]}, {"site": "Nb1", "mean": 7.81, "tensor": [[8.32, 0.64, -0.09], [0.01, 7.84, 0.1], [-0.11, 0.11, 7.28]]}, {"site": "Nb2", "mean": 8.67, "tensor": [[9.29, -0.45, 0.06], [0, 7.33, -0.04], [0.08, 0.13, 9.39]]}, {"site": "Nb3", "mean": 7.7, "tensor": [[7.82, 0.52, -0.52], [0.13, 7.78, -0.05], [-0.43, -0.43, 7.52]]}, {"site": "O1", "mean": -3.41, "tensor": [[-5.99, 0, 1.22], [0, -1.39, 0], [1.24, 0, -2.84]]}, {"site": "O2", "mean": -3.29, "tensor": [[-6.91, 0, 2.42], [0, -1.05, 0], [2.27, 0, -1.9]]}, {"site": "O3", "mean": -3.26, "tensor": [[-2.08, -0.63, -1.04], [-0.57, -3.88, -2.37], [-1.12, -2.42, -3.81]]}, {"site": "O4", "mean": -3.05, "tensor": [[-1.7, 0.33, -0.65], [0.44, -3.94, 2.38], [-0.7, 2.44, -3.53]]}, {"site": "O5", "mean": -3.06, "tensor": [[-1.81, 1.31, -0.79], [1.2, -3.94, 2.1], [-0.74, 2.06, -3.43]]}, {"site": "O6", "mean": -3.23, "tensor": [[-1.71, -1.02, -0.63], [-1.06, -3.83, -2.15], [-0.57, -2.21, -4.13]]}, {"site": "O7", "mean": -3.31, "tensor": [[-7.12, 0.01, 2.03], [-0.05, -1.06, 0.04], [2.05, 0.04, -1.76]]}, {"site": "O8", "mean": -2.97, "tensor": [[-1.8, 0.3, -0.21], [0.42, -3.38, 1.57], [-0.25, 1.71, -3.73]]}, {"site": "O9", "mean": -3.0, "tensor": [[-2.26, -0.76, -0.86], [-0.57, -3.43, -1.59], [-0.79, -1.59, -3.3]]}, {"site": "O10", "mean": -3.03, "tensor": [[-4.39, 0.04, 0.75], [0.08, -2.47, -0.05], [0.78, -0.04, -2.23]]}]}, "ground_state": {"method": "r²SCAN", "program": "dft", "energy_above_hull_meV_per_atom": 25, "magnetic_order": "none"}, "notes_on_the_results": {"notes": ["Those differ slightly, which adds to the error of any difference between the runs, and can by itself fail a check.", "The field's k-mesh was a little too coarse. So HSE06's response is corrected by two thirds of the change that r²SCAN shows from that mesh to a converged one, since HSE06's electronic permittivity changed by about that share in our tests. Uncorrected, the mean electronic permittivity is 4.79.", "The remaining notes are on the crystal's structure and ground state.", "The crystal lies 25 meV per atom above another structure of this formula, one from Alexandria in space group P2_1/m."]}, "run_times": {"this_property": ["HSE06 single point (26 atoms, 16 k-points): 59 s on 16 vCPUs (Intel Xeon).", "HSE06 DFPT permittivity and Born charges with their ground state (26 atoms, 16 k-points): 14 min on 32 vCPUs (Intel Xeon).", "r²SCAN DFPT permittivity and Born charges with their ground state (26 atoms, 16 k-points): 3.4 min on 16 vCPUs (Intel Xeon).", "r²SCAN DFPT permittivity and Born charges with their ground state (26 atoms, 45 k-points, further k-points of its own for the field's response): 40 s on 16 vCPUs (Intel Xeon).", "Together these used 8.6 vCPU-hours."]}}